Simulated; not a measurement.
{"formula": "Cu3AsS4", "space_group": "Pmn2_1", "property": "point defect", "of": {"defect": "interstitial Cu"}, "method": {"name": "r²SCAN supercell at one k-point, searched from several starting structures in PBEsol, corrected for its size, and set against HSE06's band edges", "program": "VASP 6.6.1, with our DFT code for the band edges and the permittivity, and pydefect 0.10.1 for the correction", "known_error": "This sort of defect wasn't checked systematically, but donors' levels deeper than 0.1 eV were 0.4 eV from measured ones on average, and anion vacancies' 0.6 eV; formation energies were 0.5 eV off for Schottky and Frenkel pairs, nearly all in halides, and a like calculation of neutral oxygen vacancies was 0.8 eV off."}, "notes": ["The remaining notes are on the crystal's structure and ground state.", "r²SCAN puts Cu's and Ag's filled d levels too high, so such a compound's gap is typically 0.6 to 1.1 eV too narrow, and can close."], "caution": "Some of these results are doubtful; see the notes after them.", "structure": {"cell": {"a": 7.373, "b": 6.407, "c": 6.127}, "sites": [["Cu", "2a", 0, 0.1595, 0], ["Cu", "4b", 0.2494, 0.3285, 0.5047], ["As", "2a", 0, 0.83, 0.498], ["S", "2a", 0, 0.1575, 0.3719], ["S", "2a", 0, 0.8268, 0.8646], ["S", "4b", 0.2489, 0.6626, 0.3747]], "relaxed_in": "r²SCAN", "starting_structure": "a measured one from the Crystallography Open Database"}, "values": {"host_band_gap_eV": 0.94, "stable_charges": [1, 0, -1], "transition_levels": [{"charges": "+1/0", "above_valence_band_eV": 0.67, "below_conduction_band_eV": 0.27}, {"charges": "0/-1", "above_valence_band_eV": 0.76, "below_conduction_band_eV": 0.18}], "formation_energy_with_fermi_level_at_valence_band_top_eV": {"+1": 1.13, "0": 1.8, "-1": 2.57}, "formation_energy_with_fermi_level_in_mid_gap_eV": 1.6, "growth_for_these_energies": {"favours_the_defect": "most", "chemical_potentials_from_elements_at_0_K_eV": {"Cu": -0.58}, "in_equilibrium_with": ["the phases into which the crystal would decompose, in its place", "solid Cu₉As₄S₁₂ (structure by analogy)", "solid CuS from our own calculations"]}, "unpaired_electrons": {"+1": 0, "0": 1, "-1": 0}, "capture_of_a_carrier": {"charge_before": 0, "captures": "hole", "zero_phonon_line_eV": 0.67, "relaxation_energy_eV": 0.19, "mean_phonon_energy_meV": 23, "huang_rhys_factor": 8.3, "classical_barrier_to_nonradiative_capture_eV": 0.31, "emission_peak_if_radiative_eV": 0.48, "emission_width_at_300_K_eV": 0.24}}, "ground_state": {"method": "r²SCAN", "program": "our DFT code", "energy_above_hull_meV_per_atom": 24, "magnetic_order": "none"}, "notes_on_the_results": {"notes": ["Charges from +3 to −1 were calculated, in a supercell of 64 atoms whose images lie 11.5 Å apart. There, at one mean-value k-point, away from Γ, VASP relaxed ten defect structures with PBEsol, and then, with r²SCAN, the best at each charge that the defect held. A relaxation stops, often at its first step in the second functional, once it is predicted to gain under 4 meV more in the first or 8 meV in the second, and that gain is counted. One that runs out of steps may have up to 50 meV left. The size correction (after Kumagai and Oba) uses a static permittivity of 13.2 to 14.4 by axis, from our DFT code's perturbation theory with r²SCAN. That functional gives this crystal a direct gap of only 0.16 eV, so the permittivity is a rough one, from a coarse k-mesh that avoids the points of high symmetry.", "Aligned by the mean electrostatic potential, HSE06's valence-band top lies 0.61 eV below r²SCAN's, and its conduction-band bottom 0.15 eV above r²SCAN's, whose gap is 0.18 eV with the supercell's settings. Unless it is said below, a deep level stays put while those edges move, so its depth changes by that edge's shift.", "At a charge of +1, it has 4 S at 2.40 to 2.91 Å and 5 Cu at 2.52 to 2.80 Å. At a charge of 0, with one unpaired electron and 58% of the atoms' spin on four S and one As, it has 3 S at 2.36 to 2.44 Å, 5 Cu at 2.59 to 2.71 Å and 1 As at 2.67 Å. At a charge of −1, it has 3 S at 2.23 to 2.43 Å, 3 Cu at 2.53 to 2.70 Å and 1 As at 2.54 Å.", "These energies put the crystal 24 meV per atom above its competing phases of other formulas, which is within the functional's error, so it is taken as level with them, which narrows the chemical potentials' range or fixes them. From its element at 0 K, whatever else that would form, it costs 0.59 eV less.", "At a charge of 0 the defect can capture a hole from the valence-band top, which frees 0.67 eV. The atoms then move, by 3.2 amu^½ Å in mass-weighted distance, and give 0.19 eV to phonons, so the emission peaks at 0.48 eV. By the forces that set off that motion, the phonons' mean energy is 23 meV, and so the Huang–Rhys factor is 8.3. That makes the band 0.15 eV wide at half its height in the cold, and 0.24 eV at 300 K. The two states' parabolas cross 0.31 eV up, which is the classical barrier to capture without light. Any error in HSE06's gap passes into these energies. Stiff modes rule the phonons' mean energy, so the Huang–Rhys factor is a lower bound. In our tests in GaN, this method's emission peaks were 0.15 to 0.9 eV too low.", "Where Cu has a partly filled d or f shell, its levels are less sure, since r²SCAN misplaces such a shell. Not every starting structure settled in the search for a distortion that traps an electron at a charge of +1, so a lower state at a charge of 0 may have been missed.", "The charge 0 is stable by only 0.05 eV, which is within this method's error, so it may not be stable at all. Each charge's spin was chosen in PBEsol, at a k-point that splits degenerate levels, so a higher one may be the true one. Only its likeliest places were calculated, so a lower one may have been missed. Only the nearest neighbours are listed, so longer bonds may be left out.", "Another form of this crystal is 2 meV per atom lower, so this one may be unstable to a distortion that this supercell can't hold."]}, "run_times": {"this_property": ["Our DFT code, r²SCAN single point (16 atoms, 36 k-points): 14 s on 4 vCPUs (AMD EPYC).", "Our DFT code, HSE06 single point with band energies, 2 runs (16 atoms, 54 k-points): 2.5 min (bands at 2 k-points) and 2.8 min (bands at 4 k-points) on 16 vCPUs (AMD EPYC).", "Our DFT code, HSE06 single point (16 atoms, 54 k-points): 87 s on 16 vCPUs (AMD EPYC).", "Our DFT code, r²SCAN single point with band energies (16 atoms, 64 k-points, bands at 4 k-points): 14 s on 4 vCPUs (AMD EPYC).", "Our DFT code, r²SCAN DFPT permittivity and Born charges with their ground state (16 atoms, 36 k-points): 4.2 min on 16 vCPUs (AMD EPYC).", "Our DFT code, r²SCAN DFPT Γ-point phonons with their ground state (16 atoms, 36 k-points): 45 min on 16 vCPUs (AMD EPYC).", "pydefect, finite-size charge corrections, 12 runs: 2 to 3 s each on 4 vCPUs, summing to 30 s.", "Its runs, timed or not, include those on the perfect crystal, and any on an element, but not those behind its hull of competing phases."]}}